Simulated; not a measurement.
{"formula": "Ni3Ge", "space_group": "I4/mmm", "property": "surface energy and work function", "of": {"face": "(0 0 1)", "terminations": ["NiGe, with 2 Ni at 1.70 Å beneath it as cut", "2 Ni, with NiGe at 1.70 Å beneath it as cut"]}, "method": {"name": "r²SCAN on a slab", "program": "dft", "known_error": "In our r²SCAN tests, work functions were 0.2 eV too low on average and up to 0.7 (37 faces of 16 crystals), and five elements' mean surface energies within 21% of measurement; compounds' are untested."}, "notes": ["The slab has no spin, so any moment that Ni would take up at the face is left out.", "The surface stress is rough: in our test on one face of a metal, it went from 0.8 to 1.9 N/m with the mesh and the thickness.", "The cut breaks 30.7 Ni–Ge (2.48 Å) and 30.7 Ni–Ni (2.48 Å) bonds per nm², for the two new faces together.", "The slab's two sides differ, so its energy and stress are their means, and any pair of numbers is in the order of the terminations.", "The slab is bare and stoichiometric. A learned potential (PET-OMat) chose its cut and starting positions, from which r²SCAN relaxed it, with its middle held. A reconstruction may have been missed, and no other thickness was tried."], "structure": {"cell": {"a": 3.609, "c": 6.781}, "sites": [["Ni", "2a", 0, 0, 0], ["Ni", "4d", 0, 0.5, 0.25], ["Ge", "2b", 0, 0, 0.5]], "relaxed_in": "r²SCAN", "starting_structure": "a calculated one from the Open Quantum Materials Database", "slab": {"atoms": 20, "thickness_A": 17.0, "surface_cell": {"a": 3.61, "b": 3.61, "gamma": 90.0}}}, "values": {"mean_surface_energy_J_per_m2": 2.13, "work_function_eV": [4.62, 4.9], "mean_tensile_surface_stress_averaged_over_directions_N_per_m": 2.7, "outer_atoms_move_out_from_slab_middle_A": [{"Ni": 0.05, "Ge": -0.05}, {"Ni": -0.1}]}, "ground_state": {"method": "r²SCAN", "program": "dft", "energy_above_hull_meV_per_atom": 44, "magnetic_order": "none"}, "notes_on_the_results": {"notes": ["The remaining notes are on the crystal's structure and ground state.", "The crystal lies 44 meV per atom above another structure of this formula, one from the Materials Project in space group Pm-3m."]}, "run_times": {"this_property": ["The learned potential PET-OMat, first guess at the structure, which DFT may not use (4 atoms): 7 s on 4 vCPUs (AMD EPYC).", "The learned potential PET-OMat, screening and relaxations of candidate slabs, 3 runs (at most 112 atoms): from 42 s (1 face) to 2.3 min (13 faces) on 16 vCPUs (AMD EPYC), summing to 3.7 min.", "r²SCAN relaxation in a fixed cell, 5 runs (cell with vacuum): from 42 s (20 atoms, 100 k-points, 4 steps) to 2.9 min (40 atoms, 54 k-points, 5 steps) on 16 vCPUs (Intel Xeon), summing to 6.8 min.", "r²SCAN single point, 6 runs: from 35 s (20 atoms, 225 k-points, cell with vacuum) to 3.2 min (40 atoms, 117 k-points, cell with vacuum) on 16 vCPUs (Intel Xeon), summing to 8.8 min.", "r²SCAN single point, 3 runs (4 atoms): from 32 s (4,500 k-points) to 55 s (4,576 k-points) on 4 vCPUs (Intel Xeon), summing to 2.0 min.", "Together these used 5.3 vCPU-hours.", "These runs were for 5 cuts of its faces together."]}}